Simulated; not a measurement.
{"formula": "Ga3AlO6", "space_group": "P-1", "property": "point defect", "of": {"defect": "Ga on Al's site"}, "method": {"name": "HSE06 supercell at one k-point, with the atoms held where r²SCAN left them after a search in PBEsol, and corrected for its size", "program": "VASP 6.6.1, with our DFT code for the band gap and the permittivities, and pydefect 0.10.1 for the correction", "known_error": "This sort of defect wasn't checked systematically, but donors' levels deeper than 0.1 eV were 0.3 eV from measured ones on average, and anion vacancies' 0.5 eV."}, "notes": ["Charges from +2 to −2 were calculated, in a supercell of 100 atoms whose images lie 10.4 Å apart. There, at one mean-value k-point, away from Γ, VASP relaxed 14 defect structures with PBEsol, and then, with r²SCAN, the best at each charge that the defect held. A relaxation stops, often at its first step in the second functional, once it is predicted to gain under 4 meV more in the first or 8 meV in the second, and that gain is counted. One that runs out of steps may have up to 50 meV left. The size correction (after Kumagai and Oba) uses a static permittivity of 9.2 to 11.9 by axis.", "An electron that might trap itself beside it wasn't sought.", "The remaining notes are on the crystal's structure and ground state.", "The gap in r²SCAN is typically 20 to 30% too narrow, by our tests."], "caution": "Some of these results are doubtful; see the notes after them.", "structure": {"cell": {"a": 6.001, "b": 6.244, "c": 6.498, "alpha": 71.31, "beta": 62.51, "gamma": 76.06}, "sites": [["Ga", "2i", 0.0764, 0.3186, 0.1892], ["Ga", "2i", 0.1054, 0.1787, 0.7049], ["Ga", "2i", 0.401, 0.8149, 0.2957], ["Al", "2i", 0.4206, 0.6808, 0.8207], ["O", "2i", 0.0618, 0.6551, 0.0613], ["O", "2i", 0.1294, 0.9929, 0.248], ["O", "2i", 0.2335, 0.3286, 0.3884], ["O", "2i", 0.2851, 0.6709, 0.6145], ["O", "2i", 0.3706, 0.998, 0.7633], ["O", "2i", 0.4497, 0.352, 0.9365]], "relaxed_in": "r²SCAN", "starting_structure": "an ordered model of a disordered alloy, made by putting other elements into a structure from the Materials Project or the Crystallography Open Database and relaxing it with the learned potential PET-OMat"}, "values": {"stable_charges": null, "transition_levels": null}, "ground_state": {"method": "r²SCAN", "program": "our DFT code", "energy_above_hull_meV_per_atom": 3, "magnetic_order": "none"}, "notes_on_the_results": {"notes": ["VASP then ran HSE06 on two of the defect's structures and on the perfect cell, with the atoms held. Those are the states that were stable in r²SCAN or might become so, and the hybrid hasn't tested any other charge. The valence-band top is the perfect cell's highest level, moved by r²SCAN's step from its k-point to the true top, and the gap of 4.6 eV is HSE06's by our DFT code.", "Its levels in HSE06 aren't settled, since the study in r²SCAN, with self-interaction taken out, traps a hole on it, and the hybrid binds it less than that study does, and by under 0.6 eV if at all, on a structure from that study.", "Counting from the valence-band top, the study from r²SCAN's energies, in the same gap, has (+1/0) at 0.67 eV. That study's energy at a charge of +1 isn't plain r²SCAN's, whose self-interaction tends to spread a carrier. The trapped hole's energy is taken from its orbital, as calculated in the same structure without that carrier. Not all of that study's levels are settled.", "These further numbers aren't settled. By HSE06's own states, at +1 and 0, (+1/0) lies 0.17 eV above the valence-band top."]}, "run_times": {"this_property": ["Our DFT code, r²SCAN single point (20 atoms, 48 k-points): 13 s on 4 vCPUs (AMD EPYC).", "Our DFT code, HSE06 single point with band energies (20 atoms, 3×3×3 k-mesh, bands at 2 k-points): 47 s on 16 vCPUs (AMD EPYC).", "Our DFT code, r²SCAN single point with band energies (20 atoms, 100 k-points, bands at 4 k-points): 10 s on 16 vCPUs (AMD EPYC).", "Our DFT code, r²SCAN DFPT Γ-point phonons, permittivity and Born charges with their ground state (20 atoms, 48 k-points, further k-points of its own for the field's response): 53 s on 16 vCPUs (AMD EPYC).", "pydefect, finite-size charge corrections, 22 runs: 2 to 6 s each on 4 vCPUs, summing to 68 s.", "Its runs, timed or not, include those on the perfect crystal, and the semilocal search for the defect's structures."]}}